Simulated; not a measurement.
{"formula": "HgF2", "space_group": "Fm-3m", "property": "relaxed structure and ground state", "method": {"name": "BEEF-vdW", "program": "VASP 6.6.1", "in_general": "The crystal is relaxed with density functional theory in VASP, a plane-wave PAW code, using BEEF-vdW, a nonlocal van der Waals functional that was trained on molecules, solids and surfaces, with spin. DFT starts from a learned potential's guess (PET-MAD or PET-OMat) where that lies near the starting structure, and from the starting structure too where the guess goes far. A few collinear magnetic orders are tried wherever a moment survives, and the relaxation keeps the starting symmetry unless such an order lowers it. All this is at 0 K, for perfectly ordered crystals, without zero-point energy, spin–orbit coupling or a Hubbard U. VASP gives the energies, forces and stresses, and our own optimiser moves the atoms and the cell, with the stress corrected for the finite cutoff."}, "values": {"volume_Å3_per_atom": 15.43, "density_g_per_cm3": 8.56, "formation_energy_eV_per_atom": -1.436, "band_gap_eV": 1.13, "least_direct_gap_eV": 1.16, "magnetic_order": "none"}, "structure": {"cell": {"a": 5.699}, "sites": [["Hg", "4a", 0, 0, 0], ["F", "8c", 0.25, 0.25, 0.25]], "relaxed_in": "BEEF-vdW", "starting_structure": "a measured one from the Crystallography Open Database", "before_relaxation": {"space_group": "Fm-3m", "cell": {"a": 5.54}, "sites": [["Hg", "4a", 0, 0, 0], ["F", "8c", 0.25, 0.25, 0.25]]}}, "measured": ["Measured at an unlisted temperature: a = 5.540 Å (Ebert and Woitinek, Zeitschrift für anorganische und allgemeine Chemie, 1933; COD 1010580). Cells that old were often given in kX units, and so may be 0.2% too short. The relaxed volume is 8.9% larger."], "notes_on_the_results": {"notes": ["Relaxed HgF₂: space group Fm-3m, 3 atoms in the primitive cell, 15.43 Å³ per atom, 8.56 g/cm³", "Neighbours: Hg has 8 F at 2.47 Å [HgF₈ cube]. F has 4 Hg at 2.47 Å.", "Formation energy: −1.436 eV per atom, from fcc Hg (space group Fm-3m, not its usual form; BEEF-vdW hardly binds mercury, so this is a much expanded insulator, and not the metal) and F₂ molecules.", "Magnetism: no moments survive from a start with parallel spins.", "Band gap (BEEF-vdW): 1.13 eV, indirect, from W to Γ. The least direct gap is 1.16 eV, at Γ."]}, "run_times": {"this_calculation": ["VASP, BEEF-vdW single point (3 atoms, 5×5×5 k-mesh, spin-polarised, light settings): 17 s on 16 vCPUs (AMD EPYC).", "The learned potential PET-OMat, finite-difference Hessian to precondition DFT's relaxation, 2 runs (3 atoms): 15 to 16 s each on 4 vCPUs (Intel Xeon).", "VASP, BEEF-vdW relaxation, 2 runs (3 atoms): 30 s (432 k-points, 3 steps) and 43 s (5×5×5 k-mesh, 4 steps) on 16 vCPUs.", "VASP, BEEF-vdW single point with band energies (3 atoms, 6×6×6 k-mesh, bands at 64 k-points): 26 s on 16 vCPUs (AMD EPYC).", "Together these used 33 vCPU-minutes."]}}